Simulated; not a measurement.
{"formula": "As2Se3", "space_group": "P2_1/c", "property": "a dopant's or impurity's charge states, levels and formation energy", "of": {"defect": "Si on As's site", "site": ["As", "4e", 0.3747, 0.1973, 0.7645]}, "series": ["Guests on As's site in As2Se3 (P2_1/c)", "Si on As's site in different crystals"], "results": {"r²SCAN+rVV10": {"method": {"name": "r²SCAN+rVV10 supercell at one k-point, searched from several starting structures in PBEsol, corrected for its size, and set against HSE06's band edges, with the energies of the states that are stable or nearly so from a larger supercell of 120 atoms at four k-points", "program": "VASP 6.6.1 for the supercells and the alignment of the band edges, and our DFT code for the host's permittivities, gap in HSE06 and competing phases, with our own scripts for the search, the relaxations and the size correction", "known_error": "As it's run here, 23 levels of single acceptors were 0.20 eV from measured ones on average, or 48% of their mean depth, and mostly too deep. It gave no value for 1 more, which may be the harder ones. The tests of the method as it's run here weren't blind: the calculation, and our rules for which values count, were refined after results on those cases had been seen, though nothing was fitted to them. With earlier builds and no larger supercell, a blind test missed our pass mark on 15 acceptors, whose depths were 0.20 eV from measured ones on average (75% of the mean depth), and mostly too large. Formation energies were checked only for 8 interstitial 3d metals in Si, and were 0.43 eV (16%) from measured ones on average, and mostly too low.", "formation_energies": "They are VASP's, all lowered by 0.01 eV, which is our DFT code's difference from it on single points at a charge of +1, each with its own elements. That is because VASP's PAW files here are lighter."}, "values": {"host_band_gap_in_HSE06_eV": 2.0, "stable_charges": [1, 0, -1], "transition_levels": [{"charges": "+1/0", "above_valence_band_eV": 1.14, "below_conduction_band_eV": 0.86}, {"charges": "0/-1", "above_valence_band_eV": 1.2, "below_conduction_band_eV": 0.8}], "formation_energy_with_fermi_level_at_valence_band_top_eV": {"+1": 0.28, "0": 1.41, "-1": 2.61}, "formation_energy_with_fermi_level_in_mid_gap_eV": 1.27, "growth_for_these_energies": {"favours_the_defect": "most", "chemical_potentials_from_elements_at_0_K_eV": {"Si": -1.05, "As": 0.0}, "in_equilibrium_with": ["elemental As", "solid SiSe₂ (structure by analogy)"]}, "unpaired_electrons": {"+1": 0, "0": 1, "-1": 0}}, "bader_charges": {"method": "Bader's partition of r²SCAN+rVV10's density in our DFT code, on VASP's structures and spins, in units of e. They are usually much smaller than formal charges.", "by_the_cell's_charge": {"+1": {"guest": 2.07, "atom_that_it_replaces": 0.55, "nearest_neighbours": [{"element": "Se", "count": 4, "mean_charge": -0.66, "in_the_perfect_crystal": -0.35}]}, "0": {"guest": 1.52, "atom_that_it_replaces": 0.55, "nearest_neighbours": [{"element": "Se", "count": 3, "mean_charge": -0.69, "in_the_perfect_crystal": -0.36}]}, "−1": {"guest": 1.06, "atom_that_it_replaces": 0.55, "nearest_neighbours": [{"element": "Se", "count": 3, "mean_charge": -0.65, "in_the_perfect_crystal": -0.36}]}}}, "second_code": {"method": "Our DFT code repeated the stable states in r²SCAN+rVV10 as single points on VASP's structures and spins, with its own PAW files and its own energies of the elements. It then searched each for a lower electronic state, with the spin free and the atoms held. The structures, the band edges, any change in a larger supercell and any hydrogen-like estimate are taken from the first calculation, so those aren't checked.", "levels_above_valence_band": {"(+1/0)": {"VASP_eV": 1.14, "dft_eV": 1.14, "difference_as_percent_of_the_gap": 0.3}, "(0/−1)": {"VASP_eV": 1.2, "dft_eV": 1.21, "difference_as_percent_of_the_gap": 0.7}}, "formation_energy_from_the_elements_in_mid_gap": {"VASP_eV": 0.23, "dft_eV": 0.23, "difference_as_percent": -3.4}, "search_by_charge": {"+1": "It found no state more than 0.05 eV lower.", "0": "It found no state more than 0.05 eV lower.", "−1": "It found no state more than 0.05 eV lower."}}, "g0w0": {"method": "Our DFT code ran G₀W₀ from r²SCAN, without spin–orbit coupling, on the host's own cell, with a k-mesh of 4×2×2, and on the defect's closed shells, with the supercell's 60 sites and one k-point. A closed shell's quasiparticle gives the level with the atoms held, and our own code corrects that for the cell's size, taking its charge as a point. VASP's energy of the relaxation that follows is added where an electron leaves, and subtracted where one arrives. A level that takes several electrons at once is the mean of its steps. These levels weren't converged in the cell's size or checked against measurements, and a d or f level can depend strongly on the functional from which G₀W₀ starts.", "host's_gap_eV": 2.13, "levels": {"(+1/0)": {"r²SCAN+rVV10's_level_as_percent_of_HSE06's_gap": 57, "G₀W₀'s_level_above_its_valence_band_eV": 1.33, "as_percent_of_its_gap": 62, "steps": [{"from_charge": 1, "to_charge": 0, "G₀W₀'s_level_with_the_atoms_held_eV": 1.8, "r²SCAN+rVV10's_relaxation_energy_eV": 0.5, "change_in_a_larger_supercell_eV": 0.03}]}, "(0/−1)": {"r²SCAN+rVV10's_level_as_percent_of_HSE06's_gap": 60, "G₀W₀'s_level_above_its_valence_band_eV": 1.25, "as_percent_of_its_gap": 59, "steps": [{"from_charge": -1, "to_charge": 0, "G₀W₀'s_level_with_the_atoms_held_eV": 0.79, "r²SCAN+rVV10's_relaxation_energy_eV": 0.47, "change_in_a_larger_supercell_eV": -0.01}]}}}}, "HSE06": {"method": {"name": "HSE06 supercell at one k-point, with the atoms relaxed from where r²SCAN+rVV10 left them after a search in PBEsol, and corrected for its size, with r²SCAN+rVV10's changes of energy in a larger supercell of 120 atoms at four k-points", "program": "Our DFT code, after the semilocal runs in VASP 6.6.1, with our own scripts for the search, the relaxations and the size correction", "known_error": "As it's run here, 22 levels of single acceptors were 0.12 eV from measured ones on average, or 29% of their mean depth. It gave no value for 2 more, which may be the harder ones. The tests of the method as it's run here weren't blind: the calculation, and our rules for which values count, were refined after results on those cases had been seen, though nothing was fitted to them."}, "values": {"host_band_gap_eV": 2.04, "stable_charges": [1, -1], "further_charges_may_be_stable": true, "transition_levels": [{"charges": "+1/-1", "above_valence_band_eV": 1.26, "below_conduction_band_eV": 0.78}]}}, "DD-RSH-CAM": {"method": {"name": "DD-RSH-CAM supercell at one k-point, with the atoms relaxed from where r²SCAN+rVV10 left them after a search in PBEsol, and corrected for its size, with r²SCAN+rVV10's changes of energy in a larger supercell of 120 atoms at four k-points", "program": "Our DFT code, after the semilocal runs in VASP 6.6.1, with our own scripts for the search, the relaxations and the size correction", "known_error": "As it's run here, 20 levels of single acceptors were 0.53 eV from measured ones on average, or 122% of their mean depth, and mostly too deep. We count that as a miss. It gave no value for 4 more, which may be the harder ones. The tests of the method as it's run here weren't blind: the calculation, and our rules for which values count, were refined after results on those cases had been seen, though nothing was fitted to them."}, "values": {"host_band_gap_eV": 2.16, "stable_charges": [1, -1], "further_charges_may_be_stable": true, "transition_levels": [{"charges": "+1/-1", "above_valence_band_eV": 1.32, "below_conduction_band_eV": 0.84}]}}}, "formation_energy_from_the_elements_in_mid_gap": {"about": "The guest comes from its element at 0 K, and any atom that it replaces returns to its own, so no compound limits their chemical potentials. The Fermi level is in the middle of HSE06's gap, and each method has its own lowest charge there. The elements have r²SCAN's structures and magnetic orders in each method, but for weak moments and moves worth under 0.05 eV, and any change that r²SCAN found in a larger supercell is added in each. Unless it's noted otherwise, the r²SCAN and rev-vdW-DF2 values are VASP's, shifted by our DFT code's difference from it on single points in r²SCAN. The HSE06 value comes from the same code and supercells as its levels, with no dispersion forces. The rev-vdW-DF2 value comes from single points in VASP on r²SCAN's structures and spins, at each charge within 0.5 eV of the lowest in r²SCAN. HSE06's and rev-vdW-DF2's formation energies haven't been checked against measurements.", "r²SCAN+rVV10": {"program": "VASP, shifted towards our DFT code", "charge": 1, "energy_eV": 0.23}, "HSE06": {"program": "our DFT code", "charge": 1, "energy_eV": 0.12, "by_charge_with_fermi_level_at_valence_band_top_eV": {"+1": -0.9, "−1": 1.62}}, "rev-vdW-DF2": {"program": "VASP, shifted towards our DFT code", "charge": 1, "energy_eV": 0.22}, "agreement": {"on_the_sign": "they agree", "spread_eV": 0.11, "spread_as_percent_of_the_mean_size": 58}}, "explaining_quantities": {"about": "These are for the first supercell, and the charges that came out stable, except those whose energy is only an estimate. Each functional relaxes from the last one's structure, and stops once it's predicted to gain under 8 meV more (16 in r²SCAN, after its first step), so distances may be a few hundredths of an Å off its own minimum, or still the last one's. One k-point can split bonds that should be equal, by as much as 6% for a soft centre in a narrow gap, and so a splitting of that size doesn't show a real distortion. A guest's move off its site may be false too. Orbitals are Kohn–Sham ones at the supercell's one k-point, which misses the band edges, and count from that functional's own valence-band top with no correction for the cell's charge, so they aren't transition levels. The nearest atoms needn't all be bonded.", "host_band_edges_on_r²SCAN+rVV10's_structure_with_the_mean_potentials_aligned": {"r²SCAN+rVV10": {"valence_band_top_eV": 0.0, "conduction_band_bottom_eV": 1.48}, "HSE06": {"valence_band_top_eV": -0.25, "conduction_band_bottom_eV": 1.75}}, "host_static_permittivity_in_r²SCAN_principal_values": [7.4, 12.0, 14.9], "r²SCAN+rVV10": {"moments_and_shares": "within VASP's atomic spheres", "nearest_atoms_of_the_replaced_atom_Å": {"Se": [2.41, 2.42, 2.44]}, "by_charge": {"+1": {"nearest_atoms_Å": {"Se": [2.26, 2.27, 2.28, 2.44]}, "guest_off_its_site_Å": 0.55, "largest_move_of_a_host_atom_Å": 0.97, "the_cell's_moment_μB": 0, "highest_filled_orbital": {"eV": -0.2, "percent_on_the_guest": 0}, "lowest_empty_orbital": {"eV": 1.43, "percent_on_the_guest": 6}}, "0": {"nearest_atoms_Å": {"Se": [2.31, 2.32, 2.35]}, "largest_move_of_a_host_atom_Å": 0.46, "the_cell's_moment_μB": 1, "moment_on_the_guest_μB": 0.22, "highest_filled_orbital": {"eV": 0.39, "percent_on_the_guest": 25}, "lowest_empty_orbital": {"eV": 1.31, "percent_on_the_guest": 25}}, "-1": {"no_atom_moved_in_this_functional": true, "nearest_atoms_Å": {"Se": [2.39, 2.41, 2.42]}, "guest_off_its_site_Å": 0.08, "largest_move_of_a_host_atom_Å": 0.11, "the_cell's_moment_μB": 0, "highest_filled_orbital": {"eV": 0.47, "percent_on_the_guest": 30}, "lowest_empty_orbital": {"eV": 1.61, "percent_on_the_guest": 0}}}}, "HSE06": {"moments_and_shares": "Hirshfeld's and Voronoi's, in our DFT code", "nearest_atoms_of_the_replaced_atom_Å": {"Se": [2.4, 2.41, 2.43]}, "by_charge": {"+1": {"nearest_atoms_Å": {"Se": [2.26, 2.27, 2.28, 2.41]}, "guest_off_its_site_Å": 0.57, "largest_move_of_a_host_atom_Å": 0.97, "the_cell's_moment_μB": 0, "highest_filled_orbital": {"eV": -0.22, "percent_on_the_guest": 0}, "lowest_empty_orbital": {"eV": 1.97, "percent_on_the_guest": 5}}, "-1": {"nearest_atoms_Å": {"Se": [2.39, 2.4, 2.41]}, "guest_off_its_site_Å": 0.08, "largest_move_of_a_host_atom_Å": 0.1, "the_cell's_moment_μB": 0, "highest_filled_orbital": {"eV": 0.55, "percent_on_the_guest": 36}, "lowest_empty_orbital": {"eV": 2.2, "percent_on_the_guest": 0}}}}, "DD-RSH-CAM": {"moments_and_shares": "Hirshfeld's and Voronoi's, in our DFT code", "nearest_atoms_of_the_replaced_atom_Å": {"Se": [2.4, 2.41, 2.43]}, "by_charge": {"+1": {"nearest_atoms_Å": {"Se": [2.26, 2.27, 2.28, 2.41]}, "guest_off_its_site_Å": 0.57, "largest_move_of_a_host_atom_Å": 0.97, "the_cell's_moment_μB": 0, "highest_filled_orbital": {"eV": -0.22, "percent_on_the_guest": 0}, "lowest_empty_orbital": {"eV": 2.1, "percent_on_the_guest": 5}}, "-1": {"nearest_atoms_Å": {"Se": [2.39, 2.4, 2.41]}, "guest_off_its_site_Å": 0.07, "largest_move_of_a_host_atom_Å": 0.1, "the_cell's_moment_μB": 0, "highest_filled_orbital": {"eV": 0.55, "percent_on_the_guest": 36}, "lowest_empty_orbital": {"eV": 2.33, "percent_on_the_guest": 0}}}}}, "structure": {"host": {"relaxed_in": "r²SCAN+rVV10", "relaxed_by": "our DFT code", "cell": {"a": 4.322, "b": 9.996, "c": 12.807, "beta": 109.2}, "sites": [["As", "4e", 0.108, 0.1757, 0.4892], ["As", "4e", 0.3747, 0.1973, 0.7645], ["Se", "4e", 0.1281, 0.6193, 0.5974], ["Se", "4e", 0.3178, 0.0911, 0.3468], ["Se", "4e", 0.4401, 0.702, 0.3782]], "starting_structure": "a measured one from the Crystallography Open Database"}, "defect_in_r²SCAN+rVV10": {"supercell_vectors_Å": [[0.0, 9.996, 0.0], [0.104, 0.0, 12.094], [12.967, 0.0, 0.006]], "the_16_nearest_atoms_from_the_guest_by_charge_Å": {"+1": [["Se", -0.62, 2.01, 0.84], ["Se", 1.04, 0.28, -1.99], ["Se", 1.45, -1.11, 1.37], ["Se", -2.01, -1.15, 0.78], ["As", -2.08, 0.77, 2.38], ["As", 2.26, 0.9, 2.46], ["Se", -2.96, 0.6, -2.25], ["As", -0.37, -0.74, -3.78], ["Se", -0.71, -0.33, 4.02], ["Se", 1.74, -3.32, -1.69], ["Se", 3.76, 1.67, 0.7], ["As", -4.14, -0.47, -0.46], ["As", 4.35, -0.44, -0.32], ["Se", -0.4, 3.76, -2.33], ["Se", -0.2, -4.36, 1.03], ["Se", -2.57, -3.28, -1.77]], "0": [["Se", -0.58, 2.03, 0.94], ["Se", 1.43, -1.02, 1.52], ["Se", 1.3, 0.67, -1.83], ["Se", -2.39, -1.02, 1.34], ["As", -2.07, 1.01, 2.59], ["As", -0.1, -0.52, -3.45], ["As", 2.21, 0.98, 2.6], ["Se", -2.9, 0.72, -1.93], ["Se", 1.73, -3.15, -1.47], ["As", -4.19, -0.33, -0.17], ["Se", 3.74, 1.81, 0.88], ["Se", -0.68, -0.2, 4.21], ["Se", -2.58, -3.15, -1.49], ["As", 4.32, -0.31, -0.12], ["Se", -0.24, -4.23, 1.25], ["Se", -0.41, 3.93, -2.14]], "-1": [["Se", 1.56, -0.73, 1.66], ["Se", -0.56, 2.12, 1.01], ["Se", 1.43, 1.09, -1.62], ["As", 0.06, -0.13, -3.2], ["Se", -2.81, -0.72, 1.74], ["Se", -2.93, 1.07, -1.67], ["Se", 1.74, -2.82, -1.3], ["As", -2.07, 1.35, 2.72], ["As", 2.2, 1.28, 2.75], ["Se", -2.53, -2.82, -1.26], ["Se", -0.24, -3.91, 1.43], ["As", 4.28, 0.06, 0.05], ["As", -4.34, 0.05, 0.05], ["Se", -0.69, 0.1, 4.36], ["Se", 3.73, 2.17, 1.06], ["Se", -0.39, 4.28, -1.97]]}}}, "notes": {"on all the methods": ["Charges from +1 to −1 were calculated, in a supercell of 60 atoms whose images lie 10.0 Å apart. There, at one mean-value k-point, away from Γ, VASP relaxed 39 defect structures with PBEsol, and then, with r²SCAN+rVV10, the best at each charge that the defect held. A relaxation stops, often at its first step in the second functional, once it is predicted to gain under 4 meV more in the first or 8 meV in the second (16 after its first step), and that gain is counted. One that runs out of steps may have up to 50 meV left. The size correction (after Kumagai and Oba) uses a static permittivity of 7.4 to 14.9 by axis. Of the structures in PBEsol, 12 began from random distortions on the reported site, at charges of +1, 0 and −1. Where PBEsol left other forms near the best there, the lowest few were relaxed in r²SCAN+rVV10 too. Last, four in PBEsol began from the best structure of a nearby charge. That stage found no clearly lower state that is counted. Each of two sites of As had its own search through the charges. The numbers here are for the site As2, on which the defect costs least in r²SCAN+rVV10, to within 0.05 eV, at a charge of +1.", "The levels on the other site are only for information, and are from r²SCAN+rVV10's energies in the first supercell, counted from HSE06's valence-band top. On As1 it costs 0.21 eV more in mid-gap, and has (+1/0) at 0.92 eV; (0/−1) at 0.94 eV.", "Only the nearest neighbours are listed, so longer bonds may be left out.", "An element's sites are numbered in the order in which the structure lists them.", "Every value leaves out spin–orbit coupling, which in r²SCAN+rVV10 hardly changes the host's gap.", "The host was relaxed with its symmetry kept. On a coarser k-mesh that both codes took, VASP's gap with the supercell's PAW files differs from our DFT code's in HSE06 by −0.006 eV (−0.3%), and in DD-RSH-CAM by +0.011 eV (+0.5%).", "DD-RSH-CAM's share of exact exchange comes from the electronic permittivity in r²SCAN, and wasn't made self-consistent. Fitted to the screening in the random-phase approximation on r²SCAN's bands, its inverse range is 1.20 Å⁻¹.", "The search can still miss a lower structure. In 91 settled defects of a random sample, twelve further random starting structures at each charge that they held lowered the least energy at some Fermi level by over 0.1 eV in 11, in r²SCAN's first supercell. The median of those falls was 0.4 eV (17% of the gap), and the largest 1.9 eV. Counting unstable charges too, 27 of 424 states fell by over 0.1 eV. This record's values include no such further random structures.", "To scale any error here, 0.1 eV is 5% of this crystal's gap in HSE06. The tests and other runs of ours that the methods' notes cite mostly used earlier builds of the programs."], "on r²SCAN+rVV10": ["Aligned by the mean electrostatic potential, HSE06's valence-band top lies 0.25 eV below r²SCAN+rVV10's, and its conduction-band bottom 0.26 eV above r²SCAN+rVV10's, whose gap is 1.48 eV with the supercell's settings. Unless it is said below, a deep level stays put while those edges move, so its depth changes by that edge's shift.", "With r²SCAN+rVV10, VASP also relaxed the states that are stable or nearly so in a larger supercell, of 120 atoms whose images lie 15.7 Å apart, and corrected them likewise. That changed their energies by −0.04 eV at +1, −0.01 eV at 0 and −0.01 eV at −1. In that cell they and the perfect crystal were last relaxed with four k-points in place of one, which by itself changed their energies by up to 0.01 eV. The results include those changes, while the structures and the relaxation that follows a capture are the first cell's. Any other charge takes the change of the nearest one that was repeated. Counting from the valence-band top, the first cell alone gave (+1/0) at 1.11 eV; (0/−1) at 1.20 eV.", "At a charge of −1, it has 3 Se at 2.39 to 2.42 Å, where As had 3 Se at 2.41 to 2.44 Å. At a charge of 0, with one unpaired electron and 41% of the atoms' spin on one Si, it has 3 Se at 2.31 to 2.35 Å, where As had 3 Se at 2.41 to 2.44 Å, and lies 0.3 Å off the site. At a charge of +1, it has 4 Se at 2.26 to 2.44 Å, where As had 3 Se at 2.41 to 2.44 Å, and lies 0.5 Å off the site, and one Se atom has moved 1.0 Å towards the defect's site.", "At a charge of −1 the defect can capture a hole from the valence-band top, which frees 1.20 eV. The atoms then move, by 6.7 amu^½ Å in mass-weighted distance, and give 0.47 eV to phonons, so the emission peaks at 0.73 eV. Of that relaxation, 0.03 eV is the correction for the cell's size, mostly for the ions' polarisation beyond it. The motion and its forces are only those within the cell. By the forces that set off that motion, the phonons' mean energy is 25 meV, and so the Huang–Rhys factor is 19. That makes the band 0.25 eV wide at half its height in the cold, and 0.38 eV at 300 K. The two states' parabolas cross 0.28 eV up, which is the classical barrier to capture without light. Any error in HSE06's gap passes into these energies. Stiff modes rule the phonons' mean energy, so the Huang–Rhys factor is a lower bound. In our tests of an earlier version of this method in GaN, emission peaks were 0.15 to 0.9 eV too low, or 4 to 26% of its gap.", "The charge 0 is stable by only 0.03 eV, which is within this method's error, so it may not be stable at all.", "The chemical potentials rest on energies at 0 K in r²SCAN+rVV10, by our DFT code, of the elements, the host and any competing phases, each relaxed within its symmetry and searched for lower magnetic states in small cells. Those phases were picked from lists of known and predicted crystals by earlier calculations and learned potentials' estimates, so one may have been missed. Unmeasured cells that seem to be only the host with a little of the guest weren't counted."], "on HSE06": ["Our DFT code then relaxed the perfect cell and three of the defect's structures in HSE06, on the same lattice but without dispersion forces. The perfect cell's atoms moved by up to 0.03 Å, which gained 0.11 eV, and the defect's structures were given the same moves beforehand. The valence-band top and the gap of 2.04 eV are HSE06's by our DFT code for the crystal's own cell, whose atoms were relaxed likewise, but on a k-mesh and with its symmetry kept. That widened the gap by 0.04 eV.", "At each structure's end our DFT code searched for a lower electronic state, with the net spin free. The atoms were held in that search, so it can miss a state that is lower only once they have moved. For the states that count it found none more than 0.03 eV lower.", "With r²SCAN+rVV10, VASP also relaxed the states that are stable or nearly so in a larger supercell, of 120 atoms whose images lie 15.7 Å apart, and corrected them likewise. That changed their energies by −0.04 eV at +1, −0.01 eV at 0 and −0.01 eV at −1. In that cell they and the perfect crystal were last relaxed with four k-points in place of one, which by itself changed their energies by up to 0.01 eV. HSE06 wasn't run in that cell, and its energies at those charges are given the same changes. Any other charge takes the change of the nearest one that was repeated.", "As the Fermi level rises through the gap, the defect's charge goes from +1 to −1. (+1/−1) lies 1.26 eV above the valence-band top and 0.78 eV below the conduction-band bottom. It takes more than one electron at once, but there the charge 0 lies 0.03 eV higher, so near that a negative U isn't shown.", "Counting from the valence-band top, the study from r²SCAN+rVV10's energies, in HSE06's gap of 2.00 eV on r²SCAN's structure, has (+1/0) at 1.14 eV; (0/−1) at 1.20 eV.", "At a charge of −1, it has 3 Se at 2.39 to 2.41 Å, where As had 3 Se at 2.40 to 2.43 Å. At a charge of +1, it has 4 Se at 2.26 to 2.41 Å, where As had 3 Se at 2.40 to 2.43 Å, and lies 0.6 Å off the site, and one Se atom has moved 1.0 Å towards the defect's site.", "The defect's own relaxation in HSE06 gained 0.02 eV at +1, 0.01 eV at 0 and 0.01 eV at −1.", "The following capture's numbers are only for information, and aren't settled, since one of its two states isn't counted as stable. At a charge of −1 the defect can capture a hole from the valence-band top, which frees 1.23 eV. The atoms then move, by 6.5 amu^½ Å in mass-weighted distance, and give 0.50 eV to phonons, so the emission peaks at 0.73 eV. Of that relaxation, 0.04 eV is the correction for the cell's size, mostly for the ions' polarisation beyond it. The motion and its forces are only those within the cell. By the forces that set off that motion, the phonons' mean energy is 27 meV, and so the Huang–Rhys factor is 18. That makes the band 0.27 eV wide at half its height in the cold, and 0.39 eV at 300 K. The two states' parabolas cross 0.27 eV up, which is the classical barrier to capture without light. Any error in HSE06's gap passes into these energies. This capture is at the level (0/−1), 1.23 eV above the valence-band top and 0.81 eV below the conduction-band bottom. That isn't among the levels above, since the state at a charge of 0 misses being stable by 0.03 eV where it comes nearest. In that state, with one unpaired electron and 42% of the atoms' spin on one Si, it has 3 Se at 2.30 to 2.34 Å, where As had 3 Se at 2.40 to 2.43 Å, and lies 0.3 Å off the site."], "on DD-RSH-CAM": ["Our DFT code then relaxed the perfect cell and three of the defect's structures in DD-RSH-CAM, on the same lattice but without dispersion forces. The perfect cell's atoms moved by up to 0.03 Å, which gained 0.12 eV, and the defect's structures were given the same moves beforehand. The valence-band top and the gap of 2.16 eV are DD-RSH-CAM's by our DFT code for the crystal's own cell, whose atoms were relaxed likewise, but on a k-mesh and with its symmetry kept. That widened the gap by 0.04 eV. DD-RSH-CAM's share of exact exchange falls from 100% at short range to 11% at long range, which is the inverse of the crystal's electronic permittivity, and is half way between at 0.4 Å.", "At each structure's end our DFT code searched for a lower electronic state, with the net spin free. The atoms were held in that search, so it can miss a state that is lower only once they have moved. For the states that count it found none more than 0.03 eV lower.", "With r²SCAN+rVV10, VASP also relaxed the states that are stable or nearly so in a larger supercell, of 120 atoms whose images lie 15.7 Å apart, and corrected them likewise. That changed their energies by −0.04 eV at +1, −0.01 eV at 0 and −0.01 eV at −1. In that cell they and the perfect crystal were last relaxed with four k-points in place of one, which by itself changed their energies by up to 0.01 eV. DD-RSH-CAM wasn't run in that cell, and its energies at those charges are given the same changes. Any other charge takes the change of the nearest one that was repeated.", "As the Fermi level rises through the gap, the defect's charge goes from +1 to −1. (+1/−1) lies 1.32 eV above the valence-band top and 0.84 eV below the conduction-band bottom. It takes more than one electron at once, but there the charge 0 lies 0.03 eV higher, so near that a negative U isn't shown.", "Counting from the valence-band top, the study from r²SCAN+rVV10's energies, in HSE06's gap of 2.0 eV, has (+1/0) at 1.14 eV; (0/−1) at 1.20 eV. That puts (+1/0) 0.86 eV and (0/−1) 0.80 eV below HSE06's conduction-band bottom.", "At a charge of −1, it has 3 Se at 2.39 to 2.41 Å, where As had 3 Se at 2.39 to 2.43 Å. At a charge of +1, it has 4 Se at 2.26 to 2.41 Å, where As had 3 Se at 2.39 to 2.43 Å, and lies 0.6 Å off the site, and one Se atom has moved 1.0 Å towards the defect's site.", "The defect's own relaxation in DD-RSH-CAM gained 0.02 eV at +1, 0.01 eV at 0 and 0.01 eV at −1.", "The following capture's numbers are only for information, and aren't settled, since one of its two states isn't counted as stable. At a charge of −1 the defect can capture a hole from the valence-band top, which frees 1.28 eV. The atoms then move, by 6.5 amu^½ Å in mass-weighted distance, and give 0.49 eV to phonons, so the emission peaks at 0.79 eV. Of that relaxation, 0.04 eV is the correction for the cell's size, mostly for the ions' polarisation beyond it. The motion and its forces are only those within the cell. By the forces that set off that motion, the phonons' mean energy is 27 meV, and so the Huang–Rhys factor is 18. That makes the band 0.27 eV wide at half its height in the cold, and 0.39 eV at 300 K. The two states' parabolas cross 0.32 eV up, which is the classical barrier to capture without light. Any error in DD-RSH-CAM's gap passes into these energies. This capture is at the level (0/−1), 1.28 eV above the valence-band top and 0.87 eV below the conduction-band bottom. That isn't among the levels above, since the state at a charge of 0 misses being stable by 0.03 eV where it comes nearest. In that state, with one unpaired electron and 41% of the atoms' spin on one Si, it has 3 Se at 2.30 to 2.34 Å, where As had 3 Se at 2.39 to 2.43 Å, and lies 0.3 Å off the site."]}, "run_times": ["HSE06 single point, with a search for lower states, in our DFT code, 2 runs (60 atoms): 222 to 475 s each on 8 vCPUs (AMD EPYC, Intel Xeon).", "HSE06 relaxation, with a search for lower states, in our DFT code (60 atoms): 16 s on one H200.", "HSE06 band edges of the host in our DFT code (20 atoms): 18 s on 16 vCPUs (AMD EPYC).", "HSE06 relaxation of the host's own cell in our DFT code (20 atoms): 133 s on 8 vCPUs (Intel Xeon).", "HSE06 band edges of the host in our DFT code (20 atoms): 52 s on 8 vCPUs (AMD EPYC).", "HSE06 relaxation, with a search for lower states, in our DFT code, 3 runs (60 atoms): 362 to 700 s each on 8 vCPUs (AMD EPYC, Intel Xeon).", "DD-RSH-CAM single point, with a search for lower states, in our DFT code, 2 runs (60 atoms): 384 to 1,328 s each on 8 vCPUs (AMD EPYC, Intel Xeon).", "DD-RSH-CAM relaxation, with a search for lower states, in our DFT code, 4 runs (60 atoms): 313 to 1,803 s each on 8 vCPUs (AMD EPYC, Intel Xeon).", "DD-RSH-CAM band edges of the host in our DFT code (20 atoms): 24 s on 16 vCPUs (AMD EPYC).", "DD-RSH-CAM relaxation of the host's own cell in our DFT code (20 atoms): 84 s on 8 vCPUs (AMD EPYC).", "DD-RSH-CAM band edges of the host in our DFT code (20 atoms): 127 s on 8 vCPUs (Intel Xeon).", "HSE06 single point of a reference in our DFT code, 2 runs (2 atoms): 7 to 28 s each on 8 vCPUs (AMD EPYC).", "r²SCAN+rVV10 single point, with a search for lower states, in our DFT code, 4 runs (60 atoms): 83 to 173 s each on 8 vCPUs (AMD EPYC, Intel Xeon).", "r²SCAN+rVV10 single point of a reference in our DFT code, 2 runs (2 atoms): 3 to 7 s each on 8 vCPUs (AMD EPYC, Intel Xeon).", "G₀W₀ of the host in our DFT code (20 atoms): 68 s on 16 vCPUs (Intel Xeon).", "G₀W₀ of a doped supercell in our DFT code, 2 runs (60 atoms): 102 to 167 s each on 16 vCPUs (Intel Xeon)."]}